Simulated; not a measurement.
{"formula": "Cu2SO4", "space_group": "C2/c", "property": "elastic stiffness", "method": {"name": "r²SCAN, from the stresses under strains of about 1% with the atoms relaxed, at 0 K", "program": "dft", "known_error": "In our tests of r²SCAN on semiconductors and insulators without moments, the bulk modulus was typically 6% from the measured one (167 crystals), and the shear modulus 4%, mostly too high (57)."}, "notes": ["The constants are the independent ones, in Voigt's notation, with x along a and y in the plane of a and b.", "The first three moduli are a polycrystal's, as Hill's means of Reuss's and Voigt's bounds, and they give the sound speeds and the Debye temperature. The hydrostatic bulk modulus is a single crystal's, in the limit of zero pressure. The minimum conductivity is Cahill's estimate of what vibrations alone would carry in the same solid fully disordered, at high temperature, and isn't the crystal's.", "An elastically stable crystal can still have unstable vibrations.", "The remaining notes are on the crystal's structure and ground state.", "r²SCAN binds monovalent Cu in oxides too weakly against divalent Cu and the metal, by about 0.1 eV for each Cu atom in our test against measurement. So it makes Cu₂O unstable against CuO and Cu, though the real one is stable.", "r²SCAN puts Cu's and Ag's filled d levels too high, so such a compound's gap is typically 0.8 to 1.5 eV too narrow, and can close."], "values": {"bulk_modulus_GPa": 31.0, "shear_modulus_GPa": 11.4, "young_modulus_GPa": 30.5, "poisson_ratio": 0.34, "elastically_stable": true, "elastic_constants_GPa": {"C11": 39.7, "C12": 19.3, "C13": 27.6, "C22": 38.9, "C23": 30.4, "C33": 83.1, "C44": 9.9, "C55": 16.8, "C66": 10.3, "C15": -0.5, "C25": 11.0, "C35": 15.4, "C46": 3.0}, "density_g_per_cm3": 4.08, "hydrostatic_bulk_modulus_GPa": 26.9, "bulk_modulus_bounds_GPa": [26.9, 35.1], "shear_modulus_bounds_GPa": [9.8, 13.0], "universal_anisotropy_index": 1.9, "bulk_over_shear_modulus": 2.71, "young_moduli_along_x_y_z_GPa": [23.3, 21.1, 47.3], "linear_compressibilities_along_x_y_z_per_TPa": [12.1, 22.1, 3.07], "longitudinal_sound_speed_km_per_s": 3.36, "transverse_sound_speed_km_per_s": 1.67, "mean_sound_speed_km_per_s": 1.88, "debye_temperature_K": 238, "minimum_lattice_thermal_conductivity_W_per_m_K": 0.68}, "measured": ["Measured on Cu2SO4 (Fddd): density 3.605 g/cm³."], "structure": {"cell": {"a": 9.125, "b": 4.644, "c": 9.672, "beta": 117.71}, "sites": [["Cu", "8f", 0.2298, 0.047, 0.083], ["S", "4e", 0, 0.9446, 0.25], ["O", "8f", 0.0783, 0.1337, 0.39], ["O", "8f", 0.1266, 0.238, 0.7353]], "relaxed_in": "r²SCAN", "starting_structure": "a calculated one from the Open Quantum Materials Database"}, "ground_state": {"method": "r²SCAN", "program": "dft", "energy_above_hull_meV_per_atom": 101, "magnetic_order": "none"}, "notes_on_the_results": {"notes": ["The remaining notes are on the crystal's structure and ground state.", "Another structure of this formula, one from the Materials Project in space group Fddd, lies 27 meV per atom below the crystal."]}, "run_times": {"this_property": ["r²SCAN relaxation in a fixed cell for the elastic constants, 9 runs (14 atoms, 120 k-points): from 8 s (1 step) to 32 s (5 steps) on 16 vCPUs (AMD EPYC), summing to 2.5 min."]}}